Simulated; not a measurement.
{"formula": "C3N3Cl3", "space_group": "C2/c", "property": "refractive index and optical absorption", "method": {"name": "r²SCAN+rVV10 by independent particles, moved to HSE06's gap, without excitons, local fields, phonons or spin–orbit coupling", "program": "dft", "known_error": "In our tests on three crystals of molecules or rare-gas atoms the refractive index was 6 to 9% too high, partly because their relaxed cells are denser than the measured ones."}, "notes": ["Local fields, which are strong in a molecule or a molecular ion, would lower the index most along its bonds, and can halve the birefringence.", "The onsets rest on HSE06's gap, which is too narrow in such crystals, and leave out excitons, which lower a real edge and so take back much of that error, or reverse it. In our two tests, that gap lay 0.3 and 0.4 eV above the measured edge of absorption.", "The remaining notes are on the crystal's structure and ground state.", "In a crystal of molecules, the gap in r²SCAN+rVV10 was typically 35 to 45% narrower than by G₀W₀ in our tests."], "values": {"refractive_index_at_long_wavelengths": 1.79, "electronic_permittivity": 3.2, "refractive_index_at_589_nm": 1.83, "refractive_index_at_589_nm_by_polarisation": {"nearly perpendicular to the ab plane": 1.54, "at 3° from a": 1.95, "along b": 1.96}, "birefringence_at_long_wavelengths": 0.383, "birefringence_at_589_nm": 0.417, "abbe_number": 31, "onset_of_direct_absorption_at_1_per_μm_eV": 5.35, "onset_above_band_gap_eV": 0.13, "onset_of_direct_absorption_at_10_per_μm_eV": 5.56, "direct_absorption_at_589_nm_per_μm": 0, "efficiency_of_an_ideal_solar_cell_0.5_μm_thick_by_direct_absorption_percent": 0.0}, "structure": {"cell": {"a": 12.795, "b": 7.375, "c": 7.32, "beta": 120.1}, "sites": [["C", "4e", 0, 0.1561, 0.25], ["C", "8f", 0.0899, 0.4162, 0.2615], ["N", "4e", 0, 0.5151, 0.25], ["N", "8f", 0.0958, 0.2368, 0.2613], ["Cl", "4e", 0, 0.9245, 0.25], ["Cl", "8f", 0.2094, 0.4671, 0.7768]], "relaxed_in": "r²SCAN+rVV10", "starting_structure": "a calculated one from the Materials Project"}, "ground_state": {"method": "r²SCAN+rVV10", "program": "dft", "energy_above_hull_meV_per_atom": 103, "magnetic_order": "none"}, "notes_on_the_results": {"notes": ["Every transition is moved up by 1.10 eV, which makes the least direct gap 5.35 eV, as in HSE06. The band gap in HSE06 is 5.22 eV, and without phonons nothing is absorbed between the two.", "The transition across r²SCAN+rVV10's least direct gap, at Γ, is weak: its Kane energy 2|p|²/m is 0.06 eV, as a mean over polarisations. The first transition at that point whose mean Kane energy is 1 eV or more lies 0.71 eV higher.", "Up to 12 eV, the mean ε₂, smoothed by 0.1 eV, has peaks of 7.3 at 6.3 eV, 1.1 at 8.0 eV, 2.2 at 9.0 eV and 1.5 at 10.7 eV."]}, "run_times": {"this_property": ["HSE06 single point with band energies (18 atoms, 24 k-points, bands at 7 k-points): 20 s on 16 vCPUs (AMD EPYC).", "r²SCAN+rVV10 single point with independent-particle optics (18 atoms, 60 k-points, 109 bands, k·p interpolation between the k-points): 3.3 min on 4 vCPUs (Intel Xeon).", "r²SCAN+rVV10 single point with independent-particle optics (18 atoms, 60 k-points, 1 k-point for the optics, 34 empty bands): 86 s on 4 vCPUs (Intel Xeon).", "Together these used 24 vCPU-minutes."]}}